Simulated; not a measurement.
{"formula": "YFe3Al9", "space_group": "C2/m", "property": "magnetocrystalline anisotropy and orbital moments", "method": {"name": "r²SCAN with spin–orbit coupling, in the projected form, by second variation, summed by tetrahedra, without the spins' canting", "program": "dft", "known_error": "On 20 ferromagnetic metals in our tests, given their measured structures and orders, it had the measured easy direction for 16 and the anisotropy constant within a factor of two for 10, but another order can reverse its sign. r²SCAN has no unique form for spins that can tilt. On 60 random magnets with small cells, in the DFT code but with smearing, older PAW data and coarser k-meshes, the spin–orbit part in its multicollinear form, which we trust less, differed from the projected form's by a median of 21%, and had the other sign for 6."}, "notes": ["The anisotropy is for 0 K, and includes the dipolar energy. We haven't tested the orbital moments against measurements.", "An element's sites are numbered as they come in the structure.", "The remaining notes are on the crystal's structure and ground state.", "r²SCAN can give a metal moments that are too large, or that the real one lacks, and can choose the wrong order."], "caution": "Some of these results are doubtful; see the notes after them.", "values": {"anisotropy_constant_MJ_per_m3": 0.0071, "anisotropy_energy_meV_per_magnetic_atom": 0.0029, "easy_axis": "b", "hard_axis": "[1 0 −0.37]", "direction_is_clear_of_the_k_point_error": false, "spin_magnetisation_T": 0.29, "orbital_moments_μB": {"spins along b": {"Y": -0.005, "Fe1": 0.048, "Fe2": 0.05}, "spins along [0.96 0 1]": {"Y": -0.009, "Fe1": 0.042, "Fe2": 0.054}}}, "structure": {"cell": {"a": 5.028, "b": 12.497, "c": 6.682, "beta": 111.28}, "sites": [["Y", "2a", 0, 0, 0], ["Fe", "2d", 0, 0.5, 0.5], ["Fe", "4e", 0.25, 0.25, 0], ["Al", "2c", 0, 0, 0.5], ["Al", "8j", 0.0968, 0.3879, 0.2147], ["Al", "8j", 0.1771, 0.1769, 0.3386]], "relaxed_in": "r²SCAN", "starting_structure": "a calculated one from the Materials Project"}, "ground_state": {"method": "r²SCAN", "program": "dft", "energy_above_hull_meV_per_atom": 0, "magnetic_order": "ferromagnetic"}, "notes_on_the_results": {"notes": ["Spin–orbit coupling is added to the collinear state by second variation. In r²SCAN the spin moments within atomic spheres are Y −0.09, Fe1 1.64, Fe2 2.07, Al2 −0.05, Al3 −0.04 μB.", "The easiest direction comes out as b. Spins along [0.96 0 1] cost 0.0029 meV per magnetic atom more, and along [1 0 −0.37], the hardest, 0.0947. The barrier between the first two is K = 0.0071 MJ/m³, to within about 0.0057 from the k-points and how they are summed. K is too near its error, so which direction is easier isn't settled.", "In meV per magnetic atom, the energy along [0.96 0 1] less that along b is made of +0.0069 from spin–orbit coupling in second variation with smearing, −0.0002 from removing the smearing and −0.0038 from the dipolar fields between the atoms (without a sample's shape). Half the change in each element's spin–orbit energy is Y −0.0033, Fe +0.0096, Al +0.0001. That splits what two elements cause together equally between them, and would add up to the first part if second order were exact.", "Orbital moments are means over a site's atoms, projected on orthogonalised (Löwdin) atomic orbitals, in second variation, and positive where parallel to the atom's spin.", "The anisotropy field 2|K|/M would be 0.062 T and the hardness 0.33, but no field, magnetic hardness or energy product is given as a value, since K's sign isn't settled.", "The dipolar part is summed over the spin density of the run without spin–orbit coupling. It leaves out each atom's field on itself, taking an atom to be all the points that lie nearest to it. With touching spheres as the atoms, it would be −0.0041 meV per magnetic atom, in place of −0.0038.", "In its projected form, r²SCAN sees the spin density only along the direction that is being tested, so a tilt of the spins away from that direction has no exchange field. Symmetry lets the spins cant when they lie along some of these directions. The projected form leaves out the energy of that canting, which can exceed the whole anisotropy, and reverse its sign.", "The finest k-mesh has 1,920 points. The directions' energies are summed on it by tetrahedra, which have no smearing but converge more slowly with the k-mesh. The density, the spin and orbital moments and the elements' shares have a Gaussian smearing of 0.1 eV. The PAW data and the cutoff, of 561 eV, are the defaults of the DFT code."]}, "run_times": {"this_property": ["r²SCAN single point (13 atoms, 240 k-points, spin-polarised): 43 s on 4 vCPUs (Intel Xeon).", "NumPy and SciPy, dipolar sum over the spin density: 9 s on 4 vCPUs (Intel Xeon).", "r²SCAN single point with force-theorem magnetic anisotropy, continued from the converged state (13 atoms, 240 k-points, 1,920-point k-mesh for the non-self-consistent bands, spin-polarised): 8.1 min on 4 vCPUs (Intel Xeon).", "Together these used 36 vCPU-minutes."]}}